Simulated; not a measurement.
{"formula": "Ba3SnO", "space_group": "Pm-3m", "property": "a calculation that gave no result", "of": {"calculation": "a search for hops corrected by DFT", "settings": {"ion": "O", "by": "vacancy", "directions": 1}}, "method": {"name": "a search for hops corrected by DFT, for the crystal as relaxed in r²SCAN+rVV10", "program": "UPET 0.3.1, and the DFT code"}, "caution": "The crystal's structure or ground state is in some doubt; see the notes after the results.", "structure": {"cell": {"a": 5.436}, "sites": [["Ba", "3c", 0, 0.5, 0.5], ["Sn", "1a", 0, 0, 0], ["O", "1b", 0.5, 0.5, 0.5]], "relaxed_in": "r²SCAN+rVV10", "starting_structure": "a measured one from the Crystallography Open Database"}, "ground_state": {"method": "r²SCAN+rVV10", "program": "dft", "energy_above_hull_meV_per_atom": 0, "magnetic_order": "none"}, "notes_on_the_results": {"notes": ["No barrier is given for O by vacancies, since DFT didn't settle the saddle in 10 steps from the learned potential's structure. The search ran in the learned potential PET-MAD, in a supercell of 80 atoms that repeats every 15.4 Å, with the crystal's lattice held. The vacancy is neutral, since the crystal is a metal. In PET-MAD the perfect supercell is slightly unstable: relaxed from small random shifts, its atoms end up to 0.25 Å from their sites, and its energy falls by 1.5 meV per atom, or 0.12 eV in all. The hops are those of the distorted supercell, with one of each kind standing for the rest. Energies are counted from the vacancy's lowest form, and the potential's values, in the same supercell, are in brackets. Those come from structures that the potential relaxed and DFT didn't. The hop calculated in r²SCAN+rVV10 is one of 5.44 Å along ⟨100⟩, with its saddle at 1.83 eV (2.81). DFT's steps broke off before they had settled the saddle at 1.83 eV, so that energy is only the last step's, and is no result. The potential's own energies, on structures that it relaxed and DFT didn't, give 2.81 eV in this supercell. Taken as they stand, DFT's give a path in all three directions at 1.83 eV. That figure comes from a run that broke down, so it is no result. In the supercell the potential has 2.81 eV for the saddle that limits its own easiest path, and on the same structures, with no atom moved, a second potential, PET-OMat, has 2.62 eV.", "The remaining notes are on the crystal's structure and ground state.", "The ground state's bands, in r²SCAN+rVV10, touch or overlap only slightly, and that functional can close a real gap."]}, "run_times": {"this_calculation": ["The learned potential PET-MAD, relaxations and nudged elastic bands for a vacancy's hops (79 atoms, at least 2 paths, minima and saddles relaxed again with 319 atoms): 7.0 min on 16 vCPUs (AMD EPYC).", "The learned potential PET-MAD, finite-difference Hessian to precondition DFT's steps, 2 runs (79 atoms): 44 to 46 s each on 4 vCPUs (Intel Xeon).", "r²SCAN+rVV10 single point, 13 runs (79 atoms, 3×3×3 k-mesh): 59 s to 3.6 min each on 16 vCPUs (AMD EPYC), summing to 37 min.", "Together these used 12 vCPU-hours."]}}